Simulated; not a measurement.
{"formula": "NH4WCl6", "space_group": "C2/c", "property": "relaxed structure and formation energy", "method": {"name": "r²SCAN+U+rVV10 (U = 3 eV on W)", "program": "dft", "known_error": "On molecular and organic crystals with hydrogen in our tests, none with a Hubbard U, it put 14 formation energies 0.1 eV per atom below their measured enthalpies, and made volumes 5% too small, on average. Its competing phases and elements may have used any of our builds. Put on one zero, their energies agreed within 0.13 meV per atom in nine of ten, but about one magnetic run in fifty ended in another state."}, "notes": ["The values with spin–orbit coupling rest on a further run, with no atom moved and the spins started along c. All the others leave it out.", "The hull is built from a list of measured and predicted phases of these elements, in the same method. Most of those were relaxed by a learned potential and then loosely by DFT, which in a few left the potential's cell as it was.", "The energies of the metals with a U, and of O₂, F₂ and Cl₂, each have a shift that is fitted to measured formation enthalpies.", "The formation energy leaves out zero-point energy, which matters with so much hydrogen, and in our tests those of compounds rich in N–H bonds lay 0.06 to 0.19 eV per atom below their measured enthalpies.", "A label such as H1 counts that element's sites, in the structure's order.", "The formation energy is relative to N₂ molecules, H₂ molecules, W's fitted energy and Cl₂'s fitted energy.", "Our list of phases has no other structure of this formula, so none was compared.", "The formation energy isn't corrected for spin–orbit coupling.", "The magnetic orders were compared without spin–orbit coupling, which is strong on W, and can change which is lowest.", "r²SCAN+U+rVV10 can choose the wrong magnetic order, or give one to a crystal that really has none.", "A U can give moments to a compound with one d electron that really has none, as it does the metal SrVO₃, and VO₂, whose ions really pair."], "caution": "Some of these results are doubtful; see the notes after them.", "values": {"formation_energy_eV_per_atom": -0.847, "energy_above_hull_meV_per_atom": 0, "band_gap_eV": 1.37, "gap_is_direct": false, "least_direct_gap_eV": 1.38, "density_g_per_cm3": 3.29, "volume_Å3_per_atom": 17.42, "magnetic_order": "antiferromagnetic", "kind_of_order_is_decided_in_this_method": false, "net_moment_μB_per_formula_unit": 0.0, "band_gap_with_spin_orbit_eV": 1.31, "dimensions_of_bonding": 0, "is_polar": false, "nearest_neighbours_Å": {"N–H": 1.02, "H–Cl": 2.32, "W–Cl": 2.32}, "neighbours": {"N": "4 H (2 at 1.02 and 2 at 1.03 Å)", "H1": "1 N at 1.02 Å, facing 1 Cl at 2.65 Å (N–H···Cl 138°)", "H2": "1 N at 1.03 Å, facing 1 Cl at 2.32 Å (N–H···Cl 174°)", "W": "6 Cl (2 at 2.32, 2 at 2.34 and 2 at 2.36 Å) [WCl₆ octahedron]", "Cl1 and Cl2": "1 W at 2.32 to 2.34 Å", "Cl3": "1 H at 2.32 Å (bonded to another atom) and 1 W at 2.36 Å"}, "lowest_mixture_of_other_formulas": [{"formula": "(NH4)2WCl6", "space_group": "Fm-3m", "share_of_atoms": 0.708, "formation_energy_eV_per_atom": -0.822, "structure_is_from": "our own calculations"}, {"formula": "WCl6", "space_group": "R-3", "share_of_atoms": 0.292, "formation_energy_eV_per_atom": -0.898, "structure_is_from": "the Materials Project"}], "energy_above_that_mixture_meV_per_atom": -3}, "measured": ["Measured at an unlisted temperature: a = 11.744 Å, b = 6.175 Å, c = 11.919 Å and β = 101.63° (Lau et al., Zeitschrift für anorganische und allgemeine Chemie 629, 473, 2003; COD 1534443). The relaxed volume is 1.2% smaller. In the measured cell, the relaxed fractional coordinates put every atom but H within 0.07 Å of its measured place, and every H within 0.35 Å. A measured place of H is often rough, above all where it was found with X-rays, which hardly see H and put it too near the atom that it is bonded to.", "Measured: volume 17.64 Å³/atom (diffraction)."], "structure": {"cell": {"a": 11.638, "b": 6.186, "c": 11.819, "beta": 100.68}, "sites": [["N", "4e", 0, 0.1052, 0.25], ["H", "8f", 0.0309, -0.0101, 0.8199], ["H", "8f", 0.0669, 0.2002, 0.2315], ["W", "4c", 0.25, 0.25, 0], ["Cl", "8f", 0.0795, 0.3985, 0.8963], ["Cl", "8f", 0.147, 0.0618, 0.5336], ["Cl", "8f", 0.2099, 0.4081, 0.17]], "relaxed_in": "r²SCAN+U+rVV10 (U = 3 eV on W)", "before_relaxation": {"source": "a measured one from the Crystallography Open Database", "space_group": "C2/c", "cell": {"a": 11.744, "b": 6.175, "c": 11.919, "beta": 101.63}, "sites": [["N", "4e", 0, 0.1005, 0.25], ["H", "8f", 0.0057, 0.0211, 0.8123], ["H", "8f", 0.0568, 0.1994, 0.2531], ["W", "4c", 0.25, 0.25, 0], ["Cl", "8f", 0.0802, 0.3966, 0.8954], ["Cl", "8f", 0.1485, 0.0581, 0.5352], ["Cl", "8f", 0.2124, 0.4098, 0.1656]]}}, "notes_on_the_results": {"notes": ["DFT reaches this structure both by itself and after a learned potential has taken the relaxation's first steps. No distortion of lower symmetry was looked for, except any that an order of spins or orbitals brings, so the crystal may be unstable against one.", "The lowest orders that were compared lie within 1 meV per magnetic atom of each other, so in this method the crystal would order only below about 10 K, if at all, unless other pairs of spins couple more strongly.", "The strongest bonds, judged by their lengths, form separate WCl₆ and NH₄ groups, and the shortest contact between those is H–Cl at 2.32 Å. Between atoms other than H it is N–Cl at 3.35 Å.", "The magnetic order is undecided, since the lowest states are too close to rank with confidence.", "The gap depends on the order: in r²SCAN+U+rVV10 and on the same k-points, another state, with a net moment of 1.0 μB per formula unit, has a gap that is 0.14 eV narrower.", "Occupations of the d shells' natural orbitals, out of 1 for each spin, with U = 3 eV on W: W, majority 0.98, 0.46, 0.44, 0.32 × 2 and minority 0.43, 0.42, 0.27 × 2, 0.20.", "The electrons with a U may settle in several states, and this is the lowest that a search found in this cell.", "The band gap is indirect, from a point near k = (0.43, 0.2, −0.5) to Γ. The least direct gap lies at a point near k = (0.31, 0.24, −0.37). Here k is in the reciprocal axes of the conventional cell.", "The gap in r²SCAN+U+rVV10 may be too narrow, but a U on Mo or W can also open a gap in a crystal that is really a metal."]}, "run_times": {"relaxation_and_ground_state": ["The learned potential PET-MAD, first guess at the structure, which DFT may not use (24 atoms): 12 s on 4 vCPUs (AMD EPYC).", "r²SCAN+U+rVV10 single point, 17 runs (spin-polarised): from 8 s (24 atoms, 24 k-points) to 35 s (96 atoms, 6 k-points, light settings) on 16 vCPUs (AMD EPYC), summing to 3.9 min.", "r²SCAN+U+rVV10 single point (24 atoms, 16 k-points, light settings): 13 s on 4 vCPUs (AMD EPYC).", "r²SCAN+U+rVV10 search for the lowest filling of the orbitals, 3 runs (24 atoms, 9 k-points, spin-polarised, light settings): 37 s to 6.8 min each on 4 vCPUs (AMD EPYC), summing to 13 min.", "r²SCAN+U+rVV10 relaxation, 4 runs (24 atoms, spin-polarised): from 19 s (24 k-points, 8 steps) to 34 s (98 k-points, 2 steps) on 16 vCPUs (AMD EPYC), summing to 1.7 min.", "r²SCAN+U+rVV10 single point with band energies, 4 runs (24 atoms, spin-polarised): from 10 s (16 k-points, bands at 19 k-points) to 47 s (98 k-points, bands at 132 k-points) on 16 vCPUs (AMD EPYC), summing to 2.2 min.", "r²SCAN+U+rVV10+SOC single point with band energies (24 atoms, 16 k-points, bands at 19 k-points): 30 s on 16 vCPUs (AMD EPYC).", "Together these used 3.1 vCPU-hours."]}}